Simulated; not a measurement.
{"formula": "LiFe2OF5", "space_group": "Pc", "property": "magnetic ground state among collinear orders", "method": {"name": "r²SCAN+U (U = 2.5 eV on Fe)", "program": "dft", "known_error": "On oxides and halides with a U in our tests, it told rightly whether a magnet has a net moment or is an antiferromagnet in 158 of 184, missed measured ordered moments by 0.3 μB on average, and gave an order to 10 of 11 that really have none. Its competing phases and elements may have used any of our builds. Put on one zero, their energies agreed within 0.13 meV per atom in nine of ten, but about one magnetic run in fifty ended in another state."}, "notes": ["The moments are spins alone, and a site's is that within a sphere whose radius is about 0.4 of its atom's shortest bond.", "A label such as Fe1 counts that element's sites, in the structure's order.", "In our tests on five chlorides and bromides, the gap in r²SCAN with a U was up to 1.5 eV too narrow. We have tested no fluoride, whose gap may be several eV too narrow."], "caution": "Some of these results are doubtful; see the notes after them.", "structure": {"cell": {"a": 4.654, "b": 4.655, "c": 10.182, "beta": 116.93}, "sites": [["Li", "2a", 0, 0.2477, 0], ["Fe", "2a", 0.2977, 0.2777, 0.3352], ["Fe", "2a", 0.6854, 0.2596, 0.682], ["O", "2a", 0.0188, 0.445, 0.8285], ["F", "2a", 0.3092, 0.0629, 0.506], ["F", "2a", 0.3612, 0.4528, 0.1714], ["F", "2a", 0.6039, 0.0341, 0.826], ["F", "2a", 0.6872, 0.4417, 0.5035], ["F", "2a", 0.96, 0.0551, 0.1702]], "relaxed_in": "r²SCAN+U (U = 2.5 eV on Fe)", "starting_structure": "a calculated one from the Materials Project"}, "values": {"magnetic_order": "ferrimagnetic", "kind_of_order_is_decided_in_this_method": true, "net_moment_μB_per_formula_unit": 0.0, "site_moments_μB": {"Fe1": 3.86, "Fe2": -3.86, "F3": -0.04}, "list_of_orders": [{"order": "the ground state's order (spins opposed in all of the Fe1–Fe2 pairs at 3.14 Å, all at 3.38 Å, all at 3.58 Å, all at 3.60 Å and all at 3.80 Å)", "energy_meV_per_magnetic_atom": -146}, {"order": "spins opposed in none of the Fe1–Fe2 pairs at 3.14 Å, all at 3.38 Å, all at 3.58 Å, all at 3.60 Å and all at 3.80 Å", "energy_meV_per_magnetic_atom": -143}, {"order": "spins opposed in all of the Fe1–Fe2 pairs at 3.14 Å, all at 3.38 Å, none at 3.58 Å, all at 3.60 Å and none at 3.80 Å", "energy_meV_per_magnetic_atom": -127}, {"order": "spins opposed in all of the Fe1–Fe2 pairs at 3.14 Å, all at 3.38 Å, all at 3.58 Å, none at 3.60 Å and none at 3.80 Å", "energy_meV_per_magnetic_atom": -126}, {"order": "parallel spins", "energy_meV_per_magnetic_atom": 0}]}, "ground_state": {"method": "r²SCAN+U", "program": "dft", "energy_above_hull_meV_per_atom": 29}, "notes_on_the_results": {"notes": ["By their coarse meshes of k-points, the list's energies can be several meV off.", "Its opposed Fe moments are equal, as in an antiferromagnet, and it counts as ferrimagnetic only because no symmetry relates their sites. Spins are opposed in all of the Fe1–Fe2 pairs at 3.16 Å and in all at 3.34 Å. The pairs that F bridges at over 140° are Fe–F–Fe at 3.81 Å (141°), all opposed.", "This is the lowest state found from 19 collinear starts. The list's distances and energies, per Fe, are from rougher runs with fewer k-points, on the structure relaxed from parallel spins. With the two compared states relaxed and with the full k-points, this state lies 156 meV per Fe below parallel spins. The list leaves out further states, from −125 up."]}}